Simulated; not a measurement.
{"formula": "KIO4", "space_group": "I4_1/a", "property": "point defect", "of": {"defect": "C on O's site"}, "method": {"name": "r²SCAN supercell at one k-point, searched from several starting structures in PBEsol, corrected for its size, and set against HSE06's band edges", "program": "VASP 6.6.1, with our DFT code for the band edges and the permittivity, and pydefect 0.10.1 for the correction", "known_error": "Twenty-four acceptors' levels were 0.26 eV from measured ones on average, and mostly too deep; formation energies were 0.5 eV off for Schottky and Frenkel pairs, nearly all in halides, and a like calculation of neutral oxygen vacancies was 0.8 eV off."}, "notes": ["Charges from +2 to −2 were calculated, in a supercell of 60 atoms whose images lie 11.0 Å apart. There, at one mean-value k-point, away from Γ, VASP relaxed 15 defect structures with PBEsol, and then, with r²SCAN, the best at each charge that the defect held. A relaxation stops, often at its first step in the second functional, once it is predicted to gain under 4 meV more in the first or 8 meV in the second, and that gain is counted. One that runs out of steps may have up to 50 meV left. The size correction (after Kumagai and Oba) uses a static permittivity of 5.4 to 5.9 by axis.", "The remaining notes are on the crystal's structure and ground state.", "The gap in r²SCAN is typically 20 to 30% too narrow, by our tests."], "caution": "Some of these results are doubtful; see the notes after them.", "values": {"stable_charges": null, "transition_levels": null, "formation_energy_with_fermi_level_at_valence_band_top_eV": null, "formation_energy_with_fermi_level_in_mid_gap_eV": null}, "structure": {"origin_choice": 2, "cell": {"a": 5.746, "c": 12.481}, "sites": [["K", "4a", 0, 0.25, 0.125], ["I", "4b", 0, 0.25, 0.625], ["O", "16f", 0.1334, 0.0314, 0.7046]], "relaxed_in": "r²SCAN", "starting_structure": "a calculated one from the Materials Project"}, "ground_state": {"method": "r²SCAN", "program": "our DFT code", "energy_above_hull_meV_per_atom": 78, "magnetic_order": "none"}, "notes_on_the_results": {"notes": ["The band edges are HSE06's, by our DFT code, 4.4 eV apart. Aligned by the mean electrostatic potential, HSE06's valence-band top lies 0.85 eV below r²SCAN's, and its conduction-band bottom 0.45 eV above r²SCAN's, whose gap is 3.14 eV with the supercell's settings. These values leave out spin–orbit coupling, which hardly changes the ground state's gap. Unless it is said below, a deep level stays put while those edges move, so its depth changes by that edge's shift.", "The defect's levels aren't settled, since at a charge of +2 and −2 the whole cell rearranged. Started from the same rearrangement, the perfect supercell gains nothing that matters in PBEsol, so the rearrangement is the defect's own, and reaches too far for this cell.", "The study goes on without counting those runs of the defect, so none of the numbers below is settled. As the Fermi level rises through the gap, the defect's charge goes from +2 to 0. (+2/0) lies 1.95 eV above the valence-band top and 2.49 eV below the conduction-band bottom. It takes more than one electron at once, but there the charge +1 lies 0.05 eV higher, so near that a negative U isn't shown.", "At a charge of 0, it has 1 O at 1.15 Å, where O had 1 I at 1.78 Å (of which 1 I is now 3.68 Å away), and lies 2.1 Å off the site, and 2 O atoms have moved 0.8 to 1.0 Å off their sites. At a charge of +2, it has 1 O at 1.12 Å, where O had 1 I at 1.78 Å (of which 1 I is now 2.58 Å away), and lies 2.4 Å off the site, and one I atom has moved 1.4 Å off its site.", "Formation energy, not settled: 4.64 eV with the Fermi level in mid-gap (0.74 eV at the valence-band top and 4.64 eV at the conduction-band bottom), with chemical potentials, counted from the elements at 0 K, of −4.09 eV for C and 0.00 eV for O, in equilibrium with solid CO₂ from the Materials Project. By these energies the crystal can't form from I₂ and O₂ at 1000 K and 1 bar (−1.06 eV for I and −1.10 eV for O), so, of the growths that its competing phases allow, the one that needs the least of those gases is taken, whether or not it is the best. These energies put the crystal 73 meV per atom above its competing phases of other formulas, so it is taken as level with them, which narrows the chemical potentials' range or fixes them.", "At a charge of +2 the defect can capture an electron from the conduction-band bottom, which frees 2.44 eV. Its luminescence isn't settled, since with the atoms held the charge of +1 didn't stay on the defect, so these numbers are only for information. The atoms then move, by 6.6 amu^½ Å in mass-weighted distance, and give 1.40 eV to phonons, so the emission peaks at 1.04 eV. Of that relaxation, 0.27 eV is the correction for the cell's size, mostly for the ions' polarisation beyond it. The motion and its forces are only those within the cell. By the forces that set off that motion, the phonons' mean energy is 47 meV, and so the Huang–Rhys factor is 29. That makes the band 0.61 eV wide at half its height in the cold, and 0.71 eV at 300 K. The two states' parabolas cross 0.19 eV up, which is the classical barrier to capture without light. Any error in HSE06's gap passes into these energies. This capture is at the level (+2/+1), 2.00 eV above the valence-band top and 2.44 eV below the conduction-band bottom. That isn't among the levels above, since the state at a charge of +1 misses being stable by 0.05 eV where it comes nearest. In that state, with one unpaired electron and 52% of the atoms' spin on two O, it has 1 O at 1.12 Å, where O had 1 I at 1.78 Å (of which 1 I is now 2.62 Å away), and lies 2.3 Å off the site, and one I atom has moved 1.4 Å off its site.", "At a charge of +2 and −2 at least one starting structure didn't settle, or rearranged the whole cell, and is left out.", "These further numbers aren't settled. States at a charge of +2 and −2 aren't counted, since the whole cell rearranged. If they are counted, then by r²SCAN's own states, at +2, +1, 0, −1 and −2, (+2/−2) lies 0.99 eV below the conduction-band bottom. The formation energy in mid-gap is then 2.10 eV, under the conditions of growth that favour the defect most.", "At a charge of 0 and +2 it has moved so far that it is really an interstitial beside a vacancy. Only the nearest neighbours are listed, so longer bonds may be left out."]}, "run_times": {"this_property": ["Our DFT code, r²SCAN single point (12 atoms, 4×4×4 k-mesh): 11 s on 4 vCPUs (Intel Xeon).", "Our DFT code, HSE06 single point with band energies (12 atoms, 32 k-points, bands at 1 k-point): 17 s on 16 vCPUs (AMD EPYC).", "Our DFT code, r²SCAN single point with band energies (12 atoms, 5×5×5 k-mesh, bands at 4 k-points): 13 s on 4 vCPUs (Intel Xeon).", "Our DFT code, r²SCAN DFPT Γ-point phonons, permittivity and Born charges with their ground state (12 atoms, 4×4×4 k-mesh, further k-points of its own for the field's response): 17 s on 16 vCPUs (AMD EPYC).", "pydefect, finite-size charge corrections, 22 runs: 2 to 3 s each on 4 vCPUs, summing to 46 s.", "Its runs, timed or not, include those on the perfect crystal, and any on an element, but not those behind its hull of competing phases."]}}